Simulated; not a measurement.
{"formula": "CuCrHfS4", "space_group": "P2", "property": "magnetic ground state among collinear orders", "method": {"name": "r²SCAN", "program": "dft", "known_error": "On insulators without a U in our tests, it told rightly whether a magnet has a net moment or is an antiferromagnet in 124 of 135, missed measured ordered moments by 0.4 μB on average, and gave an order to 9 of 22 that really have none. Its competing phases and elements may have used any of our builds. Put on one zero, their energies agreed within 0.13 meV per atom in nine of ten, but about one magnetic run in fifty ended in another state."}, "notes": ["The moments are spins alone, and a site's is that within a sphere whose radius is about 0.4 of its atom's shortest bond.", "A label such as Cr1 counts that element's sites, in the structure's order.", "The values with spin–orbit coupling rest on a further run, with no atom moved and the spins started along c. All the others leave it out."], "caution": "Some of these results are doubtful; see the notes after them.", "values": {"magnetic_order": "antiferromagnetic", "kind_of_order_is_decided_in_this_method": true, "net_moment_μB_per_formula_unit": 0.0, "site_moments_μB": {"Cr1": [2.72, -2.72], "Cr2": [2.78, -2.78], "S3": [0.03, -0.03], "S4": [0.03, -0.03]}, "with_spin_orbit": {"sizes_of_spin_moments_μB": {"Cr": 2.75}}, "without_it_on_the_same_k_points": {"sizes_of_spin_moments_μB": {"Cr": 2.75}}, "list_of_orders": [{"order": "the ground state's order (spins opposed in none of the Cr1–Cr2 pairs at 3.55 Å, none of the Cr1–Cr1 pairs at 5.97 Å and all of the Cr1–Cr2 pairs at 6.16 Å)", "energy_meV_per_magnetic_atom": -3.4}, {"order": "spins opposed in none of the Cr1–Cr2 pairs at 3.55 Å, all of the Cr1–Cr1 pairs at 5.97 Å and all of the Cr1–Cr2 pairs at 6.16 Å", "energy_meV_per_magnetic_atom": -2.5}, {"order": "parallel spins", "energy_meV_per_magnetic_atom": 0}, {"order": "spins opposed in all of the Cr1–Cr2 pairs at 3.55 Å, none of the Cr1–Cr1 pairs at 5.97 Å and none of the Cr1–Cr2 pairs at 6.16 Å", "energy_meV_per_magnetic_atom": 11.7}]}, "structure": {"cell": {"a": 5.972, "b": 7.187, "c": 6.088, "beta": 97.27}, "sites": [["Cu", "1a", 0, 0, 0], ["Cu", "1a", 0, 0.4552, 0], ["Cr", "1c", 0.5, 0.0708, 0], ["Cr", "1d", 0.5, 0.3263, 0.5], ["Hf", "1c", 0.5, 0.5593, 0], ["Hf", "1d", 0.5, 0.8334, 0.5], ["S", "2e", 0.2572, 0.5654, 0.311], ["S", "2e", 0.2571, 0.828, 0.8135], ["S", "2e", 0.264, 0.3089, 0.7999], ["S", "2e", 0.2699, 0.0829, 0.2981]], "relaxed_in": "r²SCAN", "starting_structure": "a calculated one from the Alexandria database"}, "ground_state": {"method": "r²SCAN", "program": "dft", "energy_above_hull_meV_per_atom": 81}, "notes_on_the_results": {"notes": ["By their coarse meshes of k-points, the list's energies can be several meV off.", "The crystal lies 81 meV per atom above another structure of this formula, one from the Materials Project in space group Imma.", "Spins are parallel out to 6.09 Å, and opposed in all of the Cr1–Cr2 pairs at 6.16 Å and in none at 6.61 Å. The spins form (010) layers 1.8 to 5.4 Å apart, two up and two down.", "This is the lowest state found from 13 collinear starts. The list's distances and energies, per Cr, are from rougher runs with fewer k-points, on the structure relaxed from parallel spins. With the full k-points, and relaxed only where that promised a gain, this state lies 3.2 meV per Cr below parallel spins. Relaxing this order promised next to no gain, so its structure is the one to which the parallel start relaxed. The list leaves out further states, from +0.9 up.", "Without a U, the gap in r²SCAN of a compound with moments on an open d shell can be several times too narrow."]}}